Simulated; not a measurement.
{"formula": "CuPu3S6", "space_group": "Cmc2_1", "property": "orbital make-up of the electronic states", "method": {"name": "r²SCAN, with Löwdin's projections of the states", "program": "our DFT code", "known_error": "In our tests on 61 crystals, our DFT code and VASP agreed within 0.05 eV on a centre and 1 point on a share nine times in ten, but another choice of orbitals often changes a share by 10 to 60% of itself, and typically moves a centre by 0.1 eV, or by 0.3 for an early metal's d and 0.7 for a metal's p."}, "notes": ["Our DFT code projects the states on free atoms' orbitals, made orthogonal by Löwdin's method, and our own script averages over energy, so counts and shares are approximate.", "A shell's centre is the mean energy of the middle 80% of its filled states, over all its element's atoms, and its marks are the means around their 10% and 90% points. Its count includes its share of the bonds, so a formally empty shell has one too.", "Energies are from the Fermi level, and states are counted down to −12 eV, or −17 for Pu 6d and S 3p. A shell may have gaps between its marks, so its centre is a mean and needn't be a level. Weight in a distant band can pull a mark far out, and the centre too.", "In reality the 5f states of Pu are much changed by spin–orbit coupling and by correlation, which are left out, so their figures are only a rough guide.", "Densities of states are of both spins, and are converged to about 5%, except beside narrow peaks and in dips. Those at the Fermi level are averaged over about 0.1 eV, so beside a steep edge they take in its tail.", "The rest of the states lies in shells that aren't named, such as most elements' outer s, or in no orbital, as between the atoms. Most metals' empty p shells aren't projected on, so their neighbours' counts and shares take in part of that weight.", "The d shell of Pu is wide enough to take in part of the neighbours' states, so its weight in the filled states and at the Fermi level can be too high.", "The remaining notes are on the crystal's structure and ground state.", "A partly filled 5f shell has several states in r²SCAN, and a calculation can end in one that is up to 0.1 eV per atom above the lowest, with another gap and another ranking of the magnetic orders.", "r²SCAN puts the filled 5f levels of plutonium too high and the empty ones too low, which can close a gap, and then makes its magnetic order unreliable.", "r²SCAN can give a metal moments that are too large, or that the real one lacks, and can choose the wrong order."], "caution": "The crystal's structure or ground state is in some doubt; see the notes after the results.", "values": {"filled_shells": {"Cu 3d": {"electrons_per_atom": 9.6, "centre_eV": -2.14, "lower_mark_eV": -3.8, "upper_mark_eV": -0.8}, "Pu 6d": {"electrons_per_atom": 2.2, "centre_eV": null, "lower_mark_eV": null, "upper_mark_eV": -1.5}, "Pu 5f": {"electrons_per_atom": 5.1, "centre_eV": -1.56, "lower_mark_eV": -2.8, "upper_mark_eV": -0.6}, "S 3p": {"electrons_per_atom": 4.5, "centre_eV": -2.98, "lower_mark_eV": -4.6, "upper_mark_eV": -1.0}}, "states_at_the_fermi_level_per_eV_per_atom": 0.84, "mean_states_per_eV_per_atom_in_ranges_from_the_fermi_level": {"−1.5 to 0 eV": 1.05, "−0.3 to 0 eV": 0.34, "0 to 0.3 eV": 1.02, "0 to 1.5 eV": 0.53}, "shares_at_the_fermi_level_percent": {"Pu 5f": 91, "S 3p": 4, "Pu 6d": 2, "Cu 3d": 1, "the rest": 1}, "states_at_the_fermi_level_per_eV_per_atom_of_its_element": {"Cu 3d": 0.091, "Pu 6d": 0.055, "Pu 5f": 2.55, "S 3p": 0.06}}, "structure": {"cell": {"a": 10.667, "b": 13.22, "c": 6.38}, "sites": [["Cu", "4a", 0, 0.1942, 0], ["Pu", "4a", 0, 0.3878, 0.3634], ["Pu", "8b", 0.1776, 0.1051, 0.4371], ["S", "4a", 0, 0.034, 0.1401], ["S", "4a", 0, 0.221, 0.642], ["S", "8b", 0.1615, 0.4762, 0.6513], ["S", "8b", 0.1691, 0.2685, 0.1645]], "relaxed_in": "r²SCAN", "starting_structure": "a calculated one from the Alexandria database"}, "ground_state": {"method": "r²SCAN", "program": "our DFT code", "energy_above_hull_meV_per_atom": 7, "magnetic_order": "ferromagnetic", "kind_of_order_is_decided_in_this_method": false}, "notes_on_the_results": {"notes": ["Part of Pu 6d lies far down, among the s bands, which pull its lower mark down to −12.7 eV, and can pull its centre too, which comes out at −5.15 eV, so neither is given as a value.", "Within 1.5 eV of the Fermi level the density of states, per eV and atom and averaged over about 0.1 eV, is highest (2.15) at the lower end of that range. Within 1.5 eV of the Fermi level it is lowest (0.035) at +1.40 eV.", "The remaining notes are on the crystal's structure and ground state.", "The search of magnetic orders also led to another form, with space group Cmc2_1 and 22.50 Å³ per atom, which is 5 meV per atom lower.", "The ground state's moments on plutonium are the spins alone, without the orbital moments that spin–orbit coupling brings. The real moments on plutonium, and their order, may be quite different, or they may vanish.", "The magnetic order is undecided, since the lowest states are too close to rank with confidence.", "The gap depends on the order: in r²SCAN and on the same k-points, another state, with opposed spins and no net moment, has a gap of 0.22 eV.", "Spin–orbit coupling takes the ground state's density of states at the Fermi level from 0.84 to 1.00 per eV per atom. So large a change may come from a sharp peak, and is then unreliable."]}, "run_times": {"this_property": ["Our DFT code, r²SCAN single point with density of states (20 atoms, 150 k-points, 704-point k-mesh for the density of states, spin-polarised): 28 min on 16 vCPUs (Intel Xeon)."]}}